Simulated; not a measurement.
{"series": "Rh(C2H4)2(Cp)* → Rh(cyclo[CCHCHCHCH])(C2H4)2* + H* (Cp is cyclopentadienyl, C5H5) on Rh(211)", "what_changes": "the layer that covers the face", "about": "These values are gathered from the members' own records, and the series may have further members that aren't given here. A pair of members is compared in the methods that have both. The methods disagree on it if two put it in opposite orders, each by more than any stated margin, and it's otherwise too close to tell if one is within that margin. Signs are counted likewise. A percentage is null where the mean size is within the margin. Agreement between methods doesn't show that they're right.", "quantities": [{"quantity": "the top above the free molecule, in eV", "methods_and_checks": ["Plane-wave PAW DFT. rev-vdW-DF2 made the structures and vibrations, from starts that learned potentials proposed, and r²SCAN+rVV10, optB88-vdW and RPBE are single points on those structures. optB88-vdW is close kin to rev-vdW-DF2, so their agreement shows little. RPBE has no dispersion, so it binds large fragments too weakly, to the slab and to each other. A star marks what is adsorbed. Energies are electronic, with no zero-point energy unless they say so. PET-MAD ran with D3 dispersion. A covered cell keeps its whole layer, and no barrier to getting through that is counted. Against 15 barriers of small molecules on Ru, Rh, Ir and NiAl, derived from measurements (three are those of functionals that match molecular beams, one of them RPBE), the mean absolute error was 0.41 eV (46% of the mean size) in rev-vdW-DF2, 0.50 (55%) in r²SCAN+rVV10, 0.35 (39%) in optB88-vdW and 0.16 (18%) in RPBE. On average rev-vdW-DF2 put the 7 from the gas 0.56 eV (77%) too low, the 5 splittings on the surface 0.29 eV (31%) too low and the 3 recombinations 0.28 eV (22%) too high. In rev-vdW-DF2, 29 differences between them of over 0.2 eV (0.87 on average) were 58% off, and 86% had the right sign. So rev-vdW-DF2 missed our pass mark (0.2 eV and 25%, with differences under 50% off and 85% right in sign). RPBE met it. Trends between faces are barely tested. No measured case had a halogen, a precursor or a large ligand, or was on Mo or a silicide. That check is of clean faces. Among spectators only two values were checked, water's binding among O on Ru and CO's barrier to burning among O on Rh (with 0.44 of a layer, against the measured 0.5), and the mean absolute error was 0.18 eV (20% of the mean size) in rev-vdW-DF2, 0.33 (37%) in r²SCAN+rVV10, 0.18 (21%) in optB88-vdW and 0.27 (30%) in RPBE. These are too few for a pass."], "members": [{"member": "none", "note": "On the lowest proposed path DFT couldn't converge this step's saddle, so the barrier is only an estimate, which may be too high or too low.", "rev-vdW-DF2": -2.53, "r²SCAN+rVV10": -3.04, "optB88-vdW": -2.35, "RPBE": 0.39}, {"member": "(Cp)*, 3 in the cell, or 1.7 a nm² (Cp is cyclopentadienyl, C5H5)", "note": "Its own record lists doubts. ", "rev-vdW-DF2": -1.88, "r²SCAN+rVV10": -2.5, "optB88-vdW": -1.62, "RPBE": 1.8}, {"member": "CO*, 13 in the cell, or 7.3 a nm²", "note": "Its own record lists doubts.", "rev-vdW-DF2": -1.12, "r²SCAN+rVV10": -1.73, "optB88-vdW": -0.9, "RPBE": 3.2}, {"member": "NH*, 14 in the cell, or 7.9 a nm²", "note": "Its own record lists doubts.", "rev-vdW-DF2": 0.06, "r²SCAN+rVV10": -0.22, "optB88-vdW": 0.0, "RPBE": 1.78}, {"member": "O*, 14 in the cell, or 7.9 a nm²", "note": "Its own record lists doubts.", "rev-vdW-DF2": -0.02, "r²SCAN+rVV10": -0.62, "optB88-vdW": 0.07, "RPBE": 3.36}, {"member": "H*, 20 in the cell, or 11.2 a nm²", "note": "Its own record lists doubts.", "rev-vdW-DF2": -1.56, "r²SCAN+rVV10": -2.19, "optB88-vdW": -1.29, "RPBE": 1.58}, {"member": "H*, 28 in the cell, or 15.7 a nm²", "note": "Its own record lists doubts.", "rev-vdW-DF2": -0.38, "r²SCAN+rVV10": -0.68, "optB88-vdW": -0.38, "RPBE": 1.28}], "agreement": {"margin": 0.05, "all methods but RPBE": {"on_each_member's_sign": {"agree": 5, "disagree": 2}, "on_each_pair's_order": {"agree": 20, "disagree": 1}}, "all methods": {"on_each_member's_sign": {"agree": 0, "disagree": 7}, "on_each_pair's_order": {"agree": 14, "disagree": 6, "too_close_to_tell": 1}}, "r²SCAN+rVV10 against rev-vdW-DF2": {"on_each_member's_sign": {"agree": 5, "disagree": 1, "too_close_to_tell": 1}, "on_each_pair's_order": {"agree": 21, "disagree": 0}, "mean_difference": -0.507, "mean_absolute_difference_as_percent_of_the_mean_size": 47.0, "mean_absolute_difference_in_changes_between_members_as_percent_of_their_mean_size": 14.1}, "optB88-vdW against rev-vdW-DF2": {"on_each_member's_sign": {"agree": 5, "disagree": 0, "too_close_to_tell": 2}, "on_each_pair's_order": {"agree": 20, "disagree": 1}, "mean_difference": 0.137, "mean_absolute_difference_as_percent_of_the_mean_size": 14.3, "mean_absolute_difference_in_changes_between_members_as_percent_of_their_mean_size": 12.9}, "RPBE against rev-vdW-DF2": {"on_each_member's_sign": {"agree": 1, "disagree": 5, "too_close_to_tell": 1}, "on_each_pair's_order": {"agree": 14, "disagree": 6, "too_close_to_tell": 1}, "mean_difference": 2.97, "mean_absolute_difference_as_percent_of_the_mean_size": 275.8, "mean_absolute_difference_in_changes_between_members_as_percent_of_their_mean_size": 97.6}}}]}